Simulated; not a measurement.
{"material": "amorphous Ge₄₄Si₁₃S₃₀Te₁₃", "family": "selector and phase-change alloys", "design": {"base": "Ge", "second": "Te", "second_percent": 13, "third": "Si", "third_percent": 13, "fourth": "S", "fourth_percent": 30}, "nominal_atomic_percent": {"Ge": 44.0, "S": 30.0, "Si": 13.0, "Te": 13.0}, "method": "One cell of this glass, which learned potentials quenched from the melt and DFT then relaxed. One cell's values scatter about the glass's. The melts were cooled under a load, which was chosen to bring six trial glasses near their measured densities. So fast a quench leaves more disorder than a real glass has, and the composition may really crystallise or unmix. VASP then calculated the cells in r²SCAN+rVV10 at one k-point, without spin. A learned potential proposes how the ions follow a strain or a field, and directions in which it slides are pinned. That can leave one cell's modulus a fifth too high. The moduli are Voigt's averages, an upper bound. Neighbours are counted within 0.4 Å of the sum of their covalent radii but not across four-membered rings, and their means are over the atoms. The mean bond length averages each kind of bond's median. The formation energy is from the elements' crystals and molecules, with no correction. The electrons' responses are plain r²SCAN's. The spectrum is of independent electrons on a finer mesh, with the empty bands raised by HSE06's shift. Tauc's line is fitted where α is 100,000 to 400,000 per cm. The index is at 1550 nm, from that spectrum alone. The index leaves out the defects' absorption, below the Tauc gap or under 0.25 eV in r²SCAN. A nearly gapless cell's index can be a fifth from the others'.", "check_against_measurements": {"summary": "Against measurements on chalcogenide films and glasses, this method's mean error, and its root-mean-square error in a change, were: density 3% low and 4% (32 cases, and 1 with no value); Young's modulus 14% low and 20% (32 cases); index 7% high and 11% (18 cases); dielectric constant κ 4% high and 24% (8 cases, and 2 with no value); Tauc gap 22% low and 29% (27 cases). Over amorphous materials of all sorts, they were 1% high and 2% for 50 bond lengths, and 1% high and 13% for 53 coordination numbers. Between like materials the Tauc gap did no better than predicting no change. There were too few cases to judge dielectric constant κ. No formation energy or thermal conductivity was compared.", "properties": {"density": {"bar": "met", "least_change_taken_as_resolved": "10%"}, "Young's modulus": {"bar": "missed, with an error in a change of 20%, against a bar of 13% and 44% for predicting no change", "least_change_taken_as_resolved": "22%"}, "refractive index": {"bar": "missed, with an error in a change of 11%, against a bar of 3.5% and 22% for predicting no change", "least_change_taken_as_resolved": "13%"}, "mean bond length": {"bar": "missed, with an error in a change of 2.7% among films, against a bar of 2% and 22% for predicting no change", "least_change_taken_as_resolved": "4%"}, "mean coordination number": {"bar": "missed, with an error in a change of 13% (15% among films), against a bar of 10% and 69% for predicting no change", "least_change_taken_as_resolved": "17%"}}, "failed": {"Tauc gap, between like materials": "an error in a change of 29%, against a bar of 9% and 24% for predicting no change"}}, "atoms_in_the_cell": {"Ge": 44, "S": 30, "Si": 13, "Te": 13}, "density_g_per_cm3": 3.939, "youngs_modulus_gpa": 36.353, "mean_coordination": 3.18, "mean_bond_length_angstrom": 2.416, "formation_energy_ev_per_atom": -0.147, "bulk_modulus_gpa": 25.219, "shear_modulus_gpa": 14.429, "failures": [], "structure_from_the_learned_potential": {"cubic_cell_side_angstrom": 13.773, "positions_angstrom": {"Ge": [[3.748, 2.146, 6.05], [2.077, 9.949, 13.266], [13.652, 12.72, 4.714], [0.239, 4.445, 6.38], [1.931, 7.45, 8.399], [1.183, 7.757, 12.444], [10.209, 0.89, 3.306], [2.947, 3.381, 3.977], [12.231, 4.461, 10.182], [6.334, 3.753, 5.168], [10.265, 3.221, 6.948], [6.776, 11.749, 4.059], [7.79, 0.064, 2.931], [7.695, 2.448, 13.745], [9.624, 13.488, 10.746], [11.362, 2.533, 4.831], [7.862, 2.639, 6.842], [1.321, 13.286, 2.766], [0.946, 4.098, 13.77], [10.225, 4.836, 1.512], [1.034, 2.055, 3.075], [11.848, 4.397, 3.263], [6.708, 2.21, 2.246], [4.571, 3.496, 2.149], [1.948, 6.282, 0.52], [11.375, 1.48, 1.039], [1.146, 6.831, 2.776], [13.379, 8.024, 8.58], [12.641, 5.727, 8.084], [13.234, 6.041, 4.443], [2.177, 6.396, 10.624], [13.174, 3.051, 1.665], [13.544, 1.385, 5.069], [8.113, 10.862, 5.926], [2.29, 5.801, 6.655], [7.041, 10.437, 8.244], [0.747, 11.053, 1.274], [11.162, 12.068, 9.396], [4.517, 11.705, 5.163], [0.873, 9.292, 3.082], [12.464, 9.807, 6.949], [0.034, 12.036, 7.128], [4.489, 5.233, 0.278], [10.564, 11.323, 5.993]], "S": [[4.161, 4.843, 7.576], [6.916, 6.386, 9.142], [6.995, 5.908, 5.782], [6.789, 0.981, 12.282], [6.638, 7.657, 12.387], [3.12, 10.918, 8.37], [4.026, 9.481, 0.561], [4.793, 13.754, 8.35], [10.015, 11.581, 12.167], [5.098, 8.361, 6.912], [6.499, 11.264, 12.406], [4.194, 5.44, 11.034], [9.332, 5.878, 11.245], [6.725, 10.251, 2.404], [7.208, 2.33, 9.022], [8.006, 3.566, 3.49], [11.777, 5.848, 0.015], [4.931, 12.956, 0.914], [11.576, 13.016, 7.26], [2.98, 11.629, 12.032], [7.742, 12.523, 9.463], [6.685, 4.29, 12.832], [4.621, 8.91, 10.44], [9.655, 8.506, 1.578], [12.504, 0.291, 13.228], [7.742, 0.384, 6.37], [12.421, 10.624, 0.451], [8.621, 8.784, 5.035], [8.518, 13.013, 0.939], [7.022, 6.853, 2.515]], "Si": [[7.938, 6.056, 12.845], [5.568, 7.025, 10.664], [10.005, 3.047, 13.635], [6.894, 0.359, 8.34], [6.751, 13.04, 13.55], [8.022, 8.707, 2.992], [5.711, 6.329, 7.371], [12.019, 12.046, 12.688], [4.6, 11.283, 13.366], [3.747, 8.907, 8.501], [8.706, 6.62, 1.225], [10.882, 4.75, 12.197], [4.954, 11.753, 7.585]], "Te": [[1.232, 1.842, 7.21], [10.29, 5.817, 7.025], [12.362, 8.651, 4.431], [3.633, 0.136, 4.112], [3.285, 6.158, 4.191], [13.491, 12.041, 10.594], [10.355, 9.658, 8.735], [3.285, 2.726, 13.659], [12.692, 8.087, 11.165], [11.299, 12.245, 3.536], [2.428, 9.974, 5.081], [0.923, 3.962, 11.007], [11.462, 2.222, 9.067]]}}, "structure_relaxed_by_dft": {"cubic_cell_side_angstrom": 13.761, "positions_angstrom": {"Ge": [[3.665, 1.952, 6.034], [2.125, 9.95, 13.181], [13.52, 12.641, 4.681], [0.303, 4.287, 6.247], [1.926, 7.313, 8.411], [1.112, 7.766, 12.402], [10.193, 0.905, 3.308], [2.963, 3.274, 3.968], [12.219, 4.494, 10.194], [6.317, 3.839, 5.097], [10.176, 3.14, 7.012], [6.855, 11.843, 4.117], [7.788, 0.114, 2.911], [7.738, 2.51, 13.691], [9.564, 13.515, 10.819], [11.297, 2.542, 4.872], [7.747, 2.626, 6.827], [1.09, 13.279, 2.701], [0.967, 4.141, 0.035], [10.216, 4.916, 1.587], [0.951, 2.077, 3.128], [11.841, 4.473, 3.354], [6.743, 2.268, 2.197], [4.597, 3.548, 2.149], [1.955, 6.345, 0.518], [11.355, 1.538, 1.081], [1.131, 6.83, 2.798], [13.368, 7.922, 8.5], [12.684, 5.602, 7.995], [13.24, 6.147, 4.55], [2.151, 6.315, 10.663], [13.14, 3.133, 1.677], [13.448, 1.328, 5.102], [8.096, 10.84, 5.991], [2.325, 5.664, 6.665], [6.949, 10.417, 8.284], [0.845, 11.023, 1.28], [11.11, 12.104, 9.426], [4.568, 11.758, 5.117], [0.964, 9.316, 3.126], [12.474, 9.808, 7.069], [13.697, 12.101, 7.193], [4.476, 5.311, 0.246], [10.535, 11.253, 6.052]], "S": [[4.247, 4.74, 7.557], [6.916, 6.382, 9.182], [7.063, 5.936, 5.814], [6.849, 0.986, 12.266], [6.644, 7.676, 12.374], [2.969, 10.789, 8.142], [4.116, 9.446, 0.393], [4.71, 13.645, 8.41], [10.024, 11.588, 12.239], [5.089, 8.283, 6.927], [6.551, 11.287, 12.333], [4.201, 5.435, 11.07], [9.395, 5.942, 11.273], [6.671, 10.313, 2.471], [7.065, 2.326, 9.004], [8.041, 3.621, 3.462], [11.802, 5.954, 0.085], [4.96, 12.945, 0.868], [11.474, 13.057, 7.289], [2.989, 11.69, 12.002], [7.755, 12.525, 9.436], [6.702, 4.32, 12.762], [4.559, 8.916, 10.416], [9.612, 8.579, 1.537], [12.506, 0.342, 13.263], [7.617, 0.361, 6.37], [12.489, 10.659, 0.501], [8.688, 8.811, 4.995], [8.544, 12.98, 0.957], [6.989, 6.926, 2.5]], "Si": [[7.956, 6.074, 12.828], [5.548, 7.046, 10.668], [10.031, 3.133, 13.67], [6.809, 0.333, 8.351], [6.793, 13.028, 13.53], [8.005, 8.776, 2.985], [5.747, 6.277, 7.392], [12.014, 12.084, 12.739], [4.649, 11.295, 13.274], [3.694, 8.84, 8.469], [8.684, 6.683, 1.237], [10.947, 4.829, 12.246], [4.87, 11.679, 7.552]], "Te": [[1.212, 1.639, 7.253], [10.25, 5.74, 7.111], [12.377, 8.748, 4.441], [3.458, 0.044, 3.979], [3.31, 6.089, 4.19], [13.465, 12.042, 10.616], [10.323, 9.651, 8.786], [3.301, 2.731, 13.663], [12.6, 8.043, 11.034], [11.144, 12.213, 3.548], [3.283, 9.573, 4.301], [0.927, 3.902, 11.05], [11.402, 2.195, 9.162]]}}, "run_times": ["melt and quench on a learned NEP in LAMMPS, and an anneal on PET-MAD-S 1.6, 6 runs (100 atoms): 1,125 to 1,348 s each on 4 vCPUs (AMD EPYC).", "r²SCAN+rVV10 relaxation in VASP, 6 runs (100 atoms): 473 to 1,067 s each on 16 vCPUs (AMD EPYC, Intel Xeon).", "r²SCAN response to a field in VASP, 4 runs (100 atoms): 1,361 to 1,620 s each on 16 vCPUs (AMD EPYC, Intel Xeon).", "r²SCAN+rVV10 force constants in VASP, 4 runs (100 atoms): 365 to 508 s each on 16 vCPUs (AMD EPYC, Intel Xeon).", "r²SCAN+rVV10 elastic constants in VASP, 6 runs (100 atoms): 709 to 1,316 s each on 16 vCPUs (AMD EPYC, Intel Xeon).", "HSE06 levels in VASP, 4 runs (100 atoms): 148 to 161 s each on 16 vCPUs (AMD EPYC, Intel Xeon).", "r²SCAN optical spectrum in VASP, 4 runs (100 atoms): 344 to 886 s each on 16 vCPUs (AMD EPYC, Intel Xeon)."]}